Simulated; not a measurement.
{"material": "amorphous Nb₀.₈Hf₀.₂O₂.₄ on InAs", "family": "amorphous insulators on silicon, germanium and other cubic channels", "design": {"channel": "InAs", "host": "Nb", "guest": "Hf", "share": 0.2, "nitrogen": 0}, "what": "one cell of amorphous Nb₀.₈Hf₀.₂O₂.₄", "formula": "Hf6Nb24O72", "method": "Quenched from the melt with the learned potential PET-MAD, which also gave the vibrations, and relaxed with its cell in r²SCAN (our DFT code). The gap with vibrations is from one snapshot, so its difference from the gap at rest is noisy. A gap is at Γ. It passes over one filled level for every 20 anions, and up to as many empty ones that are spread over fewer than ten atoms. Our DFT code is version 0.2.0, and VASP is version 6.6.1, in our patched build r10. PET-MAD gives forces in two ways, as the gradient of its energy and by a quicker direct prediction, which needn't agree with it. This cell was quenched with the gradient, and the glasses in the method's own check against measurements with the direct forces. The optical permittivity is from r²SCAN in VASP.", "check_against_measurements": {"summary": "This method failed its check, against internal photoemission from one group on 12 channels and photoemission from seven groups on silicon. Between channels, a change in the insulator's conduction edge over the channel's valence edge was 0.68 eV off (root mean square), where 0.5 was allowed and predicting no change gives 0.70. A change of insulator was 0.69 eV off for electrons, against 0.64, and 0.87 for holes, against 0.92. Without silica, both were about twice as far off as predicting no change. Against internal photoemission, the conduction edges of insulators other than silica lay 0.5 eV too low on silicon, on average, and 0.5 eV too high on germanium. Barriers for holes were 0.7 eV too high on average, and Al₂O₃'s and HfO₂'s on silicon 0.9 to 2.3 eV too high. Nine of the alloy channels weren't compared, SiGe among them. The channel's gap, which the barrier for electrons subtracts, is unchecked, as are the density, the permittivity and the bonds.", "properties": {}}, "caveats": ["By our own rule, a cell is partly crystallised if its cations' strongest Bragg peak is over half a perfect crystal's. Glassy ones have 0.15 to 0.4 of it, and some lie between.", "The hybrid's gaps of these glasses can miss those of real films by about 2 eV either way. Silica's is 9.9 eV against a measured 8.9 (Afanas'ev and Stesmans, 2000)."], "quench_ps": 13.8, "partly_crystallised": false, "density_g_cm3": 4.685, "optical_permittivity_zz": 4.186, "gap_ev": {"r2scan": 3.508, "hse06": 4.564, "dielectric_dependent_pbe0": 5.227, "dielectric_dependent_pbe0_with_vibrations": 4.91}, "cations": {"Hf": {"anions_around": 6.5, "median_bond_angstrom": 2.102}, "Nb": {"anions_around": 5.375, "median_bond_angstrom": 1.951}}, "largest_force_left_ev_angstrom": 0.043, "structure_from_learned_potential": {"lattice_angstrom": [[11.693, 0.0, 0.0], [0.0, 11.693, 0.0], [0.0, 0.0, 11.693]], "sites_fractional": [["O", 0.0049, 0.3269, 0.0887], ["Nb", 0.6098, 0.4721, 0.8897], ["Nb", 0.6525, 0.3522, 0.5932], ["Nb", 0.8842, 0.4298, 0.362], ["O", 0.5804, 0.7779, 0.9342], ["O", 0.804, 0.0584, 0.4924], ["O", 0.9432, 0.999, 0.9931], ["Nb", 0.7329, 0.7115, 0.9703], ["Hf", 0.5347, 0.1524, 0.2033], ["O", 0.8357, 0.9464, 0.2745], ["O", 0.5415, 0.2948, 0.5017], ["O", 0.6705, 0.1278, 0.3112], ["Nb", 0.7544, 0.054, 0.6701], ["Nb", 0.3353, 0.365, 0.0988], ["O", 0.3996, 0.1992, 0.0938], ["O", 0.9157, 0.4469, 0.7181], ["O", 0.9216, 0.6939, 0.655], ["O", 0.1612, 0.8663, 0.0487], ["Nb", 0.4157, 0.7101, 0.9102], ["O", 0.8502, 0.1185, 0.1548], ["Nb", 0.3903, 0.9543, 0.3483], ["Hf", 0.2622, 0.7429, 0.1396], ["O", 0.988, 0.8752, 0.4743], ["O", 0.8556, 0.7462, 0.8785], ["O", 0.482, 0.5667, 0.8645], ["O", 0.3028, 0.2459, 0.5199], ["O", 0.1287, 0.0711, 0.5956], ["O", 0.278, 0.6964, 0.45], ["O", 0.1054, 0.9259, 0.8163], ["Nb", 0.8623, 0.2796, 0.1125], ["O", 0.8148, 0.216, 0.9671], ["O", 0.7885, 0.7258, 0.342], ["Nb", 0.783, 0.0583, 0.9915], ["O", 0.4654, 0.9923, 0.1906], ["O", 0.6387, 0.579, 0.0459], ["O", 0.637, 0.9553, 0.6385], ["O", 0.3191, 0.7834, 0.802], ["Nb", 0.8247, 0.1018, 0.3285], ["O", 0.746, 0.5694, 0.8614], ["O", 0.8954, 0.9683, 0.6651], ["O", 0.1116, 0.6455, 0.1133], ["O", 0.3079, 0.1484, 0.7679], ["Nb", 0.2198, 0.1943, 0.641], ["O", 0.615, 0.3895, 0.7529], ["O", 0.4014, 0.8173, 0.0432], ["O", 0.5923, 0.3665, 0.0008], ["Hf", 0.4043, 0.3031, 0.3905], ["O", 0.6951, 0.1995, 0.6631], ["O", 0.2438, 0.9476, 0.4099], ["Hf", 0.9222, 0.598, 0.808], ["O", 0.7326, 0.8917, 0.0341], ["O", 0.9666, 0.492, 0.2428], ["Nb", 0.0965, 0.977, 0.9669], ["O", 0.5535, 0.5789, 0.278], ["O", 0.0084, 0.3888, 0.4667], ["O", 0.8613, 0.2776, 0.2959], ["O", 0.1172, 0.3094, 0.6717], ["O", 0.514, 0.754, 0.6939], ["O", 0.3105, 0.6041, 0.2314], ["Nb", 0.0523, 0.5062, 0.092], ["O", 0.0415, 0.6714, 0.444], ["O", 0.9686, 0.527, 0.9597], ["O", 0.3917, 0.4763, 0.423], ["O", 0.7219, 0.7445, 0.5418], ["O", 0.7493, 0.037, 0.8383], ["Nb", 0.9558, 0.3367, 0.6108], ["Nb", 0.7641, 0.8164, 0.2136], ["Nb", 0.9006, 0.7171, 0.5056], ["O", 0.5419, 0.325, 0.2484], ["O", 0.089, 0.6585, 0.7995], ["O", 0.4514, 0.0319, 0.9421], ["Hf", 0.5453, 0.9196, 0.053], ["O", 0.3035, 0.6433, 0.9911], ["O", 0.1945, 0.4351, 0.0639], ["Nb", 0.1659, 0.7871, 0.7551], ["O", 0.3727, 0.812, 0.2737], ["Nb", 0.6096, 0.462, 0.1684], ["O", 0.8196, 0.7042, 0.1075], ["O", 0.929, 0.1823, 0.6324], ["Nb", 0.5746, 0.8132, 0.5726], ["O", 0.9847, 0.106, 0.3938], ["O", 0.6352, 0.0822, 0.0702], ["Nb", 0.3948, 0.6199, 0.3621], ["O", 0.7613, 0.4007, 0.1217], ["O", 0.8481, 0.5641, 0.4673], ["O", 0.3439, 0.3113, 0.9314], ["O", 0.4235, 0.1317, 0.3422], ["O", 0.5226, 0.6992, 0.4524], ["O", 0.8039, 0.3461, 0.5232], ["Nb", 0.978, 0.031, 0.5355], ["O", 0.481, 0.9184, 0.471], ["O", 0.4455, 0.4731, 0.1103], ["O", 0.611, 0.8255, 0.201], ["Nb", 0.3456, 0.1508, 0.9352], ["Nb", 0.1526, 0.7943, 0.4219], ["Hf", 0.6705, 0.6056, 0.4181], ["O", 0.1945, 0.1048, 0.9805], ["O", 0.726, 0.4714, 0.3158], ["O", 0.6363, 0.506, 0.5502], ["O", 0.1466, 0.7948, 0.2694], ["O", 0.3039, 0.3297, 0.2519], ["O", 0.1657, 0.8113, 0.606]]}, "structure_after_r2scan": {"lattice_angstrom": [[11.709, -0.121, 0.031], [-0.121, 11.718, 0.144], [0.031, 0.144, 11.504]], "sites_fractional": [["O", 0.0145, 0.3293, 0.0985], ["Nb", 0.6085, 0.4706, 0.8897], ["Nb", 0.6417, 0.3437, 0.596], ["Nb", 0.8837, 0.4333, 0.3648], ["O", 0.5906, 0.7834, 0.9299], ["O", 0.7971, 0.0486, 0.4939], ["O", 0.9522, 0.0075, 0.0028], ["Nb", 0.7365, 0.712, 0.9731], ["Hf", 0.5363, 0.1548, 0.1984], ["O", 0.8344, 0.9544, 0.2741], ["O", 0.5288, 0.2901, 0.5047], ["O", 0.669, 0.1328, 0.3118], ["Nb", 0.7492, 0.0491, 0.6693], ["Nb", 0.3386, 0.3707, 0.0878], ["O", 0.4031, 0.2024, 0.0875], ["O", 0.9097, 0.438, 0.7252], ["O", 0.9167, 0.6899, 0.6547], ["O", 0.1722, 0.8762, 0.0527], ["Nb", 0.4247, 0.7185, 0.8946], ["O", 0.8531, 0.1277, 0.1565], ["Nb", 0.3973, 0.9494, 0.3461], ["Hf", 0.2712, 0.744, 0.1305], ["O", 0.9849, 0.8748, 0.4668], ["O", 0.8598, 0.7418, 0.8789], ["O", 0.4882, 0.5695, 0.8661], ["O", 0.2837, 0.2429, 0.5059], ["O", 0.1202, 0.0648, 0.6025], ["O", 0.2768, 0.6891, 0.4517], ["O", 0.0993, 0.9248, 0.8201], ["Nb", 0.8679, 0.2888, 0.1111], ["O", 0.8264, 0.2236, 0.9632], ["O", 0.7841, 0.7345, 0.3512], ["Nb", 0.7936, 0.0652, 0.9942], ["O", 0.4701, 0.9935, 0.1853], ["O", 0.6424, 0.5827, 0.0507], ["O", 0.6336, 0.9427, 0.6495], ["O", 0.3116, 0.7953, 0.7996], ["Nb", 0.8228, 0.1084, 0.331], ["O", 0.7449, 0.5663, 0.8625], ["O", 0.8893, 0.9555, 0.6661], ["O", 0.1177, 0.6509, 0.1], ["O", 0.3131, 0.1569, 0.7576], ["Nb", 0.2117, 0.1916, 0.6379], ["O", 0.6086, 0.3807, 0.7585], ["O", 0.409, 0.8228, 0.03], ["O", 0.5977, 0.3676, 0.0111], ["Hf", 0.3974, 0.298, 0.3845], ["O", 0.6795, 0.188, 0.6623], ["O", 0.2504, 0.941, 0.4083], ["Hf", 0.9204, 0.592, 0.8082], ["O", 0.7397, 0.8966, 0.0361], ["O", 0.9725, 0.497, 0.2465], ["Nb", 0.1035, 0.9836, 0.9686], ["O", 0.5508, 0.58, 0.2817], ["O", 0.0004, 0.3862, 0.4727], ["O", 0.8587, 0.283, 0.2972], ["O", 0.1058, 0.2992, 0.6732], ["O", 0.502, 0.746, 0.7104], ["O", 0.3085, 0.6028, 0.2284], ["Nb", 0.0593, 0.5092, 0.0917], ["O", 0.0371, 0.6711, 0.444], ["O", 0.9644, 0.5234, 0.9658], ["O", 0.3854, 0.4691, 0.4206], ["O", 0.7126, 0.7369, 0.554], ["O", 0.7597, 0.04, 0.8399], ["Nb", 0.9442, 0.3277, 0.6184], ["Nb", 0.764, 0.8239, 0.2148], ["Nb", 0.898, 0.7184, 0.5021], ["O", 0.5412, 0.3256, 0.2501], ["O", 0.0868, 0.6544, 0.8027], ["O", 0.4624, 0.0411, 0.9331], ["Hf", 0.5529, 0.9243, 0.0474], ["O", 0.3126, 0.648, 0.9801], ["O", 0.1998, 0.442, 0.051], ["Nb", 0.1594, 0.788, 0.7571], ["O", 0.3794, 0.8092, 0.2696], ["Nb", 0.6139, 0.4627, 0.1717], ["O", 0.8221, 0.7108, 0.1135], ["O", 0.9116, 0.173, 0.6436], ["Nb", 0.5688, 0.8032, 0.5822], ["O", 0.9775, 0.1164, 0.4033], ["O", 0.6429, 0.0867, 0.0682], ["Nb", 0.3937, 0.6141, 0.3605], ["O", 0.7684, 0.4081, 0.1227], ["O", 0.8437, 0.5637, 0.4678], ["O", 0.3595, 0.3196, 0.9202], ["O", 0.4244, 0.1282, 0.3382], ["O", 0.5161, 0.6919, 0.4617], ["O", 0.7947, 0.3409, 0.5277], ["Nb", 0.9725, 0.021, 0.5391], ["O", 0.4891, 0.9113, 0.4699], ["O", 0.4484, 0.4778, 0.1093], ["O", 0.6113, 0.8283, 0.2003], ["Nb", 0.358, 0.1579, 0.9264], ["Nb", 0.1578, 0.7887, 0.421], ["Hf", 0.6655, 0.6043, 0.4227], ["O", 0.2047, 0.1107, 0.9705], ["O", 0.7234, 0.4749, 0.3159], ["O", 0.6296, 0.4982, 0.5527], ["O", 0.1548, 0.7878, 0.2661], ["O", 0.3022, 0.3263, 0.2413], ["O", 0.1578, 0.8121, 0.6044]]}, "run_times": ["r²SCAN and HSE06 on the channel's crystal in our DFT code (8 atoms): 52 s on 16 vCPUs (AMD EPYC).", "melt and quench of the insulator on the channel with PET-MAD, 10 runs (253 atoms): 1,070 to 1,550 s each on 16 vCPUs (AMD EPYC).", "r²SCAN relaxation of the stack in our DFT code, 10 runs (253 atoms): 475 to 1,030 s each on 16 vCPUs (AMD EPYC, Intel Xeon).", "melt, quench and vibrations of the glass with PET-MAD, on its energy's gradient, 6 runs (102 atoms): 3,603 to 4,443 s each on 4 vCPUs (AMD EPYC).", "r²SCAN relaxation of the glass in our DFT code, 6 runs (102 atoms): 138 to 469 s each on 16 vCPUs (AMD EPYC, Intel Xeon).", "levels of the glass in our DFT code, once with HSE06 and twice with dielectric-dependent PBE0, 6 runs (102 atoms): 282 to 791 s each on 16 vCPUs (AMD EPYC, Intel Xeon)."]}